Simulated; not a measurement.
{"formula": "MoPd4Au", "space_group": "Pmmm", "property": "orbital make-up of the electronic states", "method": {"name": "r²SCAN, with Löwdin's projections of the states", "program": "our DFT code", "known_error": "In our tests on 61 crystals, our DFT code and VASP agreed within 0.05 eV on a centre and 1 point on a share nine times in ten, but another choice of orbitals often changes a share by 10 to 60% of itself, and typically moves a centre by 0.1 eV, or by 0.3 for an early metal's d and 0.7 for a metal's p."}, "notes": ["Our DFT code projects the states on free atoms' orbitals, made orthogonal by Löwdin's method, and our own script averages over energy, so counts and shares are approximate.", "A shell's centre is the mean energy of the middle 80% of its filled states, over all its element's atoms, and its marks are the means around their 10% and 90% points. Its count includes its share of the bonds, so a formally empty shell has one too.", "Energies are from the Fermi level, and states are counted down to −12 eV, or −17 for Mo 4d. A shell may have gaps between its marks, so its centre is a mean and needn't be a level. Weight in a distant band can pull a mark far out, and the centre too.", "Densities of states are of both spins, and are converged to about 5%, except beside narrow peaks and in dips. Those at the Fermi level are averaged over about 0.1 eV, so beside a steep edge they take in its tail.", "The rest of the states lies in shells that aren't named, such as most elements' outer s, or in no orbital, as between the atoms. Most metals' empty p shells aren't projected on, so their neighbours' counts and shares take in part of that weight.", "These states are calculated without spin–orbit coupling, which would split Au 5d."], "structure": {"cell": {"a": 2.779, "b": 3.982, "c": 8.285}, "sites": [["Mo", "1a", 0, 0, 0], ["Pd", "2q", 0, 0, 0.3213], ["Pd", "2t", 0.5, 0.5, 0.16], ["Au", "1h", 0.5, 0.5, 0.5]], "relaxed_in": "r²SCAN", "starting_structure": "a calculated one from the Alexandria database"}, "values": {"filled_shells": {"Mo 4d": {"electrons_per_atom": 5.0, "centre_eV": -2.85, "lower_mark_eV": -5.3, "upper_mark_eV": -0.4}, "Pd 4d": {"electrons_per_atom": 9.3, "centre_eV": -3.01, "lower_mark_eV": -5.2, "upper_mark_eV": -1.0}, "Au 5d": {"electrons_per_atom": 9.7, "centre_eV": -4.24, "lower_mark_eV": -5.8, "upper_mark_eV": -1.7}}, "states_at_the_fermi_level_per_eV_per_atom": 0.58, "mean_states_per_eV_per_atom_in_ranges_from_the_fermi_level": {"−1.5 to 0 eV": 1.18, "−0.3 to 0 eV": 0.62, "0 to 0.3 eV": 0.54, "0 to 1.5 eV": 0.66}, "shares_at_the_fermi_level_percent": {"Pd 4d": 44, "Mo 4d": 36, "Au 5d": 4, "the rest": 15}, "states_at_the_fermi_level_per_eV_per_atom_of_its_element": {"Mo 4d": 1.25, "Pd 4d": 0.39, "Au 5d": 0.16}}, "ground_state": {"method": "r²SCAN", "program": "our DFT code", "energy_above_hull_meV_per_atom": 0, "magnetic_order": "none"}, "notes_on_the_results": {"notes": ["Within 1.5 eV of the Fermi level the density of states, per eV and atom and averaged over about 0.1 eV, is highest (1.64) at −1.35 eV. Within 1.5 eV of the Fermi level it is lowest (0.53) at +0.20 eV."]}, "run_times": {"this_property": ["Our DFT code, r²SCAN single point with density of states (6 atoms, 585 k-points, 3,264-point k-mesh for the density of states): 18 s on 16 vCPUs (AMD EPYC)."]}}